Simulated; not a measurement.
{"formula": "Sc(BH4)3", "space_group": "Fm-3c", "property": "relaxed structure and formation energy", "method": {"name": "r²SCAN", "program": "dft", "known_error": "On compounds other than oxides and halides in our tests, it missed measured formation enthalpies by 0.06 eV per atom and volumes by 1.6% on average. Its competing phases and elements may have used any of our builds. Put on one zero, their energies agreed within 0.13 meV per atom in nine of ten, but about one magnetic run in fifty ended in another state."}, "notes": ["A learned potential took the relaxation's first steps, and DFT finished it. No distortion of lower symmetry was looked for, except any that an order of spins or orbitals brings, so the crystal may be unstable against one.", "The hull is built from a list of measured and predicted phases of these elements, in the same method. Most of those were relaxed by a learned potential and then loosely by DFT, which in a few left the potential's cell as it was.", "In our tests the cohesive energies of 22 transition metals missed by 0.4 eV per atom on average, and a compound carries its elements' errors in proportion.", "The formation energy leaves out zero-point energy, which matters with so much hydrogen.", "Through its 12 H, Sc shares edges with 6 B. Through its 4 H, B shares edges with 2 Sc.", "The formation energy is relative to hcp Sc (ferromagnetic in r²SCAN, unlike the real metal; the moments lower that metal by about 40 meV per Sc atom), α-rhombohedral B and H₂ molecules.", "Our list of phases has no other structure of this formula, so none was compared.", "The gap in r²SCAN is typically 20 to 30% too narrow, by our tests."], "values": {"formation_energy_eV_per_atom": -0.268, "energy_above_hull_meV_per_atom": 0, "cohesive_energy_eV_per_atom": 3.43, "band_gap_eV": 3.97, "gap_is_direct": true, "least_direct_gap_eV": 3.97, "density_g_per_cm3": 1.05, "volume_Å3_per_atom": 8.84, "magnetic_order": "none", "dimensions_of_bonding": 3, "is_polar": false, "nearest_neighbours_Å": {"B–H": 1.22, "Sc–H": 2.18}, "neighbours": {"Sc": "12 H at 2.18 Å [ScH₁₂ icosahedron]", "B": "4 H at 1.22 Å", "H": "1 B at 1.22 Å and 1 Sc at 2.18 Å"}, "lowest_mixture_of_other_formulas": [{"formula": "H2", "share_of_atoms": 0.422}, {"formula": "ScB12H12", "space_group": "C2/c", "share_of_atoms": 0.391, "formation_energy_eV_per_atom": -0.281, "structure_is_by_analogy": true}, {"formula": "ScH3", "space_group": "P6_3cm", "share_of_atoms": 0.188, "formation_energy_eV_per_atom": -0.602, "structure_is_by_analogy": true}], "energy_above_that_mixture_meV_per_atom": -46}, "structure": {"cell": {"a": 10.419}, "sites": [["Sc", "8b", 0, 0, 0], ["B", "24c", 0.25, 0, 0], ["H", "96i", 0, 0.0974, 0.1848]], "relaxed_in": "r²SCAN", "before_relaxation": {"source": "a calculated one from the Alexandria database", "space_group": "Fm-3c", "cell": {"a": 10.374}, "sites": [["Sc", "8b", 0, 0, 0], ["B", "24c", 0.25, 0, 0], ["H", "96i", 0, 0.0987, 0.1845]]}}, "notes_on_the_results": {"notes": ["The relaxed crystal is itself among the listed phases, one from Alexandria.", "No moments survive from a start with parallel spins.", "The band gap is direct, at Γ."]}, "run_times": {"relaxation_and_ground_state": ["The learned potential PET-MAD, first guess at the structure, which DFT may not use (32 atoms): 19 s on 4 vCPUs (AMD EPYC).", "r²SCAN single point, 2 runs (32 atoms): 7 s (3×3×3 k-mesh, spin-polarised) and 8 s (5×5×5 k-mesh) on 4 vCPUs (AMD EPYC).", "r²SCAN relaxation (32 atoms, 3×3×3 k-mesh, 4 steps): 8 s on 4 vCPUs (AMD EPYC).", "r²SCAN single point with band energies, 2 runs (32 atoms, 3×3×3 k-mesh): 5 s (bands at 2 k-points) and 8 s (bands at 20 k-points) on 4 vCPUs (Intel Xeon).", "Together these used 3.7 vCPU-minutes."]}}